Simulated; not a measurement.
{"formula": "Pd2CrTe6", "space_group": "C2/m", "property": "plasma frequency and Fermi velocity", "method": {"name": "r²SCAN+rVV10", "program": "The DFT code and BoltzTraP2 26.3.1", "known_error": "In our tests on 28 metals, its plasma frequencies missed the measured ones by 13% in the median and were mostly too high, most of all in the magnets Fe and FeSn, at 1.7 and 2.6 times the measured."}, "notes": ["BoltzTraP2 interpolated the bands from 2017 irreducible k-points. The sums over the Fermi surface are at 300 K, without spin–orbit coupling. The plasma frequency is Drude's, unscreened. All electrons are taken to have one mean free path λ, which isn't calculated. Correlations that make electrons heavier are left out.", "These are the figures of the magnetic order that is given, and can change much with that order.", "The remaining notes are on the crystal's structure and ground state.", "r²SCAN+rVV10 can give a metal moments that are too large, or that the real one lacks, and can choose the wrong order."], "caution": "The crystal's structure or ground state is in some doubt; see the notes after the results.", "values": {"plasma_frequency_eV": 2.59, "rms_fermi_velocity_1e5_m_per_s": 4.62, "resistivity_times_mean_free_path_1e-16_ohm_m2": 36.5, "lowest_plasma_frequency_eV": 2.13, "highest_plasma_frequency_eV": 3.09, "resistivity_times_mean_free_path_along_best_axis_1e-16_ohm_m2": 26.9, "resistivity_times_mean_free_path_along_worst_axis_1e-16_ohm_m2": 50.6, "spin_polarisation_of_current_percent": 11}, "structure": {"cell": {"a": 12.149, "b": 3.981, "c": 12.393, "beta": 126.29}, "sites": [["Pd", "4i", 0.3336, 0, 0.6688], ["Cr", "2a", 0, 0, 0], ["Te", "4i", 0.0965, 0, 0.4241], ["Te", "4i", 0.2445, 0, 0.2435], ["Te", "4i", 0.4212, 0, 0.09]], "relaxed_in": "r²SCAN+rVV10", "starting_structure": "a calculated one from the Alexandria database"}, "ground_state": {"method": "r²SCAN+rVV10", "program": "dft", "energy_above_hull_meV_per_atom": 48, "magnetic_order": "ferromagnetic", "kind_of_order_is_decided_in_this_method": false}, "notes_on_the_results": {"notes": ["The plasma frequency is 3.09 eV along b, 2.46 at 4° from c and 2.13 at 4° from the normal to the bc plane, with a root mean square of 2.59.", "The resistivity times λ is 26.9 × 10⁻¹⁶ Ω m² along b, 39.8 at 3° from c and 50.6 at 3° from the normal to the bc plane, with a harmonic mean of 36.5.", "The mean plasma frequency is 1.93 eV for the majority spin and 1.72 eV for the minority spin, which add in squares. In these sums the two spins have 0.20 and 0.13 states per eV and atom, with root-mean-square velocities of 4.41 and 4.92 × 10⁵ m/s. With one relaxation time, the current's spin polarisation is 11%, in favour of the majority spin.", "The remaining notes are on the crystal's structure and ground state.", "The magnetic order is undecided, since an opposed order that is relaxed from the starting structure is too close to parallel spins to rank.", "A state with opposed spins, in a cell of another shape, lies about as low, and the real crystal may be in it.", "Spin–orbit coupling takes the ground state's density of states at the Fermi level from 0.32 to 0.26 per eV per atom."]}, "run_times": {"this_property": ["r²SCAN+rVV10 single point with band energies, 10 runs (9 atoms, 512 k-points, spin-polarised): from 39 s (bands at 112 k-points) to 74 s (bands at 672 k-points) on 16 vCPUs (AMD EPYC), summing to 10 min.", "BoltzTraP2, band interpolation and Boltzmann transport, 4 runs (9 atoms): from 4 s (11 bands, 112 irreducible k-points) to 25 s (12 bands, 2,017 irreducible k-points) on 4 vCPUs (AMD EPYC), summing to 41 s.", "Together these used 2.7 vCPU-hours."]}}